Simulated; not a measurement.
{"property": "energy of a planar fault", "host": "CoAl", "host_structure": "B2", "fault": "antiphase boundary on (1 1 0), with a shift of 1/2[1 -1 1]", "condition": "−3% of normal strain", "series": ["The antiphase boundary on (1 1 0), with a shift of 1/2[1 -1 1] in B2 CoAl, by normal strain"], "definition": "The energy is the excess over the perfect crystal, for each unit of the fault's area. As it relaxed, its two sides moved 0.6 Å sideways from the ideal structure's. The strain lies along the normal, with the plane's lattice held, and the crystal free to shear. Every functional's energy is at r²SCAN's constant normal stress, and counts the work done against that, which is most of the strain's effect, so their agreement on it says little.", "method": "r²SCAN, with plane waves and PAW, in a periodic cell of 24 atoms with no vacuum, and one fault in its 23 Å. Its structure was searched for in the unstrained neutral crystal. The learned potential PET-MAD relaxed 4 shaken starts, and 4 in cells doubled in the plane. r²SCAN relaxed the ideal structure, the potential's lowest and a shake of the best, with the atoms and the cell's third vector free. No atom was added or removed. The best was then shaken and relaxed again with the normal strain, so a quite different form that this favours would be missed. The plane waves faded out smoothly about a cutoff of 510 eV, with Gaussian smearing of 0.2 eV, and energies are taken to zero width. It was relaxed on 15×10×2 (generalised) k-points, and its energy is on 29×20×4 (generalised). r²SCAN gives the perfect crystal a moment of up to 0.16 μB an atom, though it isn't a magnet, so every run was without spin. PBEsol, RPBE and LDA repeated it as single points on r²SCAN's structures, at 390, 390 and 390 eV. The structures were scaled by 1.000 for PBEsol, 1.018 for RPBE and 0.989 for LDA, which brings the pure host to that functional's own volume. There is no spin–orbit coupling, and no vibration or temperature. Neighbours are listed out to 2.98 Å, or to 1.22 times the nearest one's distance if that is more.", "known_errors": "This method missed its check against measurements. On 15 faults in eight ordered metals the median error was 41% (57 mJ/m²), 13 were too high, seven of them twofold or more, and only 52 of 75 pairs were in the right order. Cells half as long again moved 14 faults' energies by 1.2 mJ/m² (0.5%) on average, and at most by 9 (2.5%). A search with about three times the starts changed none of 19 boundaries drawn at random. A metal's expansion is an estimate, corrected by the finer mesh's stress and a guessed stiffness, and can differ by 0.05 Å from its relaxed structure's. The effect of strain or of carriers hasn't been checked against measurements.", "fault_energy_mJ_per_m2": {"r2SCAN": 1455, "PBEsol": 1292, "RPBE": 1174, "LDA": 1349}, "agreement": "The methods agree on the sign. They span 281, or 21% of their mean size.", "at_the_fault_r2SCAN": {"energy_for_each_cell_of_the_plane_meV": 1023.6, "area_of_that_cell_ang2": 11.27, "on_the_coarser_mesh_mJ_per_m2": 1460, "expansion_along_the_normal_ang": 0.16, "nearest_inequivalent_atoms": [{"element": "Co", "height_ang": -4.91, "neighbours_ang": "2 Al at 2.392, 2 Al at 2.418, 4 Al at 2.445, 1 Co at 2.763, 2 Co at 2.778, 1 Co at 2.784, 2 Co at 2.823", "bader_charge_e": -2.12}, {"element": "Al", "height_ang": -4.9, "neighbours_ang": "2 Co at 2.379, 2 Co at 2.401, 4 Co at 2.445, 1 Al at 2.778, 2 Al at 2.786, 1 Al at 2.806, 2 Al at 2.823", "bader_charge_e": 2.17}, {"element": "Co", "height_ang": -2.99, "neighbours_ang": "2 Al at 2.379, 2 Al at 2.407, 2 Al at 2.441, 2 Al at 2.451, 1 Co at 2.754, 1 Co at 2.763, 1 Co at 2.776, 2 Co at 2.823, 1 Co at 2.863", "bader_charge_e": -2.22}, {"element": "Al", "height_ang": -2.95, "neighbours_ang": "2 Co at 2.393, 2 Co at 2.418, 2 Co at 2.441, 2 Co at 2.451, 1 Al at 2.718, 1 Al at 2.788, 2 Al at 2.804, 2 Al at 2.823", "bader_charge_e": 2.15}, {"element": "Al", "height_ang": -1.04, "neighbours_ang": "2 Co at 2.407, 3 Co at 2.436, 2 Co at 2.455, 2 Al at 2.636, 1 Al at 2.718, 1 Al at 2.802, 2 Al at 2.823", "bader_charge_e": 2.05}, {"element": "Co", "height_ang": -1.01, "neighbours_ang": "2 Al at 2.393, 3 Al at 2.436, 2 Al at 2.455, 2 Co at 2.601, 1 Co at 2.754, 2 Co at 2.823, 1 Co at 2.863", "bader_charge_e": -2.04}, {"element": "Al", "height_ang": 1.07, "neighbours_ang": "2 Co at 2.407, 3 Co at 2.436, 2 Co at 2.455, 2 Al at 2.636, 1 Al at 2.718, 1 Al at 2.802, 2 Al at 2.823", "bader_charge_e": 2.05}]}, "perfect_crystal_r2SCAN": {"space_group": "Pm-3m (221)", "unstrained_cell_to_which_the_indices_refer": {"a_ang": 2.823, "b_ang": 2.823, "c_ang": 2.823, "alpha": 90.0, "beta": 90.0, "gamma": 90.0}, "bulk_modulus_at_fixed_shape_and_sites_GPa": 198, "stress_xx_yy_zz_GPa_tension_positive": [-4.5, -2.3, -13.0], "atoms": [{"element": "Co", "neighbours_ang": "4 Al at 2.397, 4 Al at 2.445, 4 Co at 2.781, 2 Co at 2.823", "bader_charge_e": -2.17}, {"element": "Al", "neighbours_ang": "4 Co at 2.397, 4 Co at 2.445, 4 Al at 2.781, 2 Al at 2.823", "bader_charge_e": 2.17}]}, "structure_r2SCAN": {"space_group": "C2/m (12)", "cell_ang": [[2.823, 0.0, 0.0], [0.0, 3.993, 0.0], [-1.412, -1.437, 23.395]], "atoms_ang": ["Co 0.005 1.723 0.908", "Al 1.417 -0.274 0.909", "Co 0.005 -0.274 2.845", "Al 1.417 1.722 2.845", "Co 0.005 1.722 4.779", "Al 1.417 -0.276 4.785", "Co 0.005 -0.278 6.716", "Al 1.417 1.717 6.720", "Co 0.005 1.710 8.635", "Al 1.417 -0.293 8.679", "Co 0.005 -0.363 10.610", "Al 1.417 1.645 10.584", "Co 1.417 0.376 12.665", "Al 0.005 2.360 12.691", "Co 1.417 2.296 14.640", "Al 0.005 0.305 14.597", "Co 1.417 0.290 16.559", "Al 0.005 2.289 16.555", "Co 1.417 2.284 18.497", "Al 0.005 0.288 18.491", "Co 1.417 0.287 20.430", "Al 0.005 2.283 20.430", "Co 1.417 2.283 22.367", "Al 0.005 0.286 22.366"]}, "run_times": ["r²SCAN relaxation of the perfect crystal, in the DFT code (2 atoms): 21 s on 8 vCPUs (AMD EPYC).", "a search of a boundary's structures on the learned potential PET-MAD (24 atoms): 32 s on 16 vCPUs (AMD EPYC).", "r²SCAN relaxation of a fault, with single points of it and of the perfect crystal, in the DFT code (24 atoms): 317 s on 16 vCPUs (AMD EPYC).", "r²SCAN relaxation of a fault under its strain or carriers, with single points of it and of the perfect crystal, in the DFT code (24 atoms): 465 s on 16 vCPUs (AMD EPYC).", "PBEsol search for the perfect crystal's volume, in the DFT code (2 atoms): 4 s on 8 vCPUs (AMD EPYC).", "PBEsol single points on r²SCAN's structures, in the DFT code (24 atoms): 92 s on 16 vCPUs (Intel Xeon).", "RPBE search for the perfect crystal's volume, in the DFT code (2 atoms): 7 s on 8 vCPUs (AMD EPYC).", "RPBE single points on r²SCAN's structures, in the DFT code (24 atoms): 93 s on 16 vCPUs (Intel Xeon).", "LDA search for the perfect crystal's volume, in the DFT code (2 atoms): 5 s on 8 vCPUs (AMD EPYC).", "LDA single points on r²SCAN's structures, in the DFT code (24 atoms): 88 s on 16 vCPUs (Intel Xeon)."]}